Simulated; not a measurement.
{"formula": "NaCe2N3", "space_group": "Immm", "property": "effective masses", "method": {"name": "r²SCAN without spin–orbit coupling or phonons, as the bare bands' conductivity masses, averaged over each edge's carriers at 300 K", "program": "The DFT code and BoltzTraP2 26.3.1"}, "notes": ["A carrier's mass is the harmonic mean over directions.", "The distance to the next band is the least at one k-point, among the states within 0.1 eV of the edge.", "Coordinates of k are in the reciprocal axes of the conventional cell.", "The remaining notes are on the crystal's structure and ground state.", "The gap in r²SCAN is typically 20 to 30% too narrow, by our tests."], "caution": "Some of these results are doubtful; see the notes after them.", "structure": {"cell": {"a": 3.595, "b": 4.758, "c": 10.944}, "sites": [["Na", "2a", 0, 0, 0], ["Ce", "4i", 0, 0, 0.3407], ["N", "2d", 0.5, 0, 0.5], ["N", "4j", 0.5, 0, 0.2064]], "relaxed_in": "r²SCAN", "starting_structure": "a calculated one, made by putting other elements into a structure from the Materials Project or the Crystallography Open Database and relaxing it with the learned potential PET-OMat"}, "values": {"electron_mass_mₑ": 18, "electron_masses_by_direction_mₑ": {"along c": 10, "along a": 28, "along b": 29}, "electron_density_of_states_mass_mₑ": 25, "effective_density_of_conduction_states_at_300_K_per_cm3": 3.2e+21, "conduction_bottom_at": "near k = (0.17, 0, 0)", "distance_to_the_next_conduction_band_eV": 0.0, "hole_mass_mₑ": 1.6, "hole_masses_by_direction_mₑ": {"along a": 0.98, "along c": 1.4, "along b": 7.4}, "hole_density_of_states_mass_mₑ": 3.7, "effective_density_of_valence_states_at_300_K_per_cm3": 1.8e+20, "valence_top_at": "zone-boundary point k = (0.5, 0.5, 0)", "distance_to_the_next_valence_band_eV": 0.02}, "ground_state": {"method": "r²SCAN", "program": "dft", "energy_above_hull_meV_per_atom": 0, "magnetic_order": "none"}, "notes_on_the_results": {"notes": ["HSE06 puts the conduction bottom at zone-boundary point k = (0, 0, 1), so the electrons' masses may differ from these.", "HSE06 puts the valence top at Γ, so the holes' masses may differ from these.", "The conduction band may be cerium's 4f, which r²SCAN misplaces."], "on_the_method": {"known_error": "We have no test on bands as narrow as its electrons', whose masses depend strongly on the functional, and whose real carriers often hop as small polarons."}}, "run_times": {"this_property": ["r²SCAN single point with band energies, 6 runs (6 atoms, 120 k-points): from 6 s (bands at 1 k-point) to 18 s (bands at 320 k-points) on 4 vCPUs (Intel Xeon), summing to 81 s.", "BoltzTraP2, band interpolation and Boltzmann transport (6 atoms, 14 bands, 604 irreducible k-points): 15 s on 4 vCPUs (AMD EPYC).", "Together these used 6.4 vCPU-minutes."]}}